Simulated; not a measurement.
{"formula": "AgCu2SbTe4", "space_group": "I-42m", "property": "phonon-limited electrical resistivity", "method": {"name": "An attempt at harmonic phonons and their coupling to the electrons by linear response in PBEsol, with spin–orbit coupling, and then at the Boltzmann equation, whose result our own script scales to the converged plasma energy", "program": "dft"}, "notes": ["Ag and Cu are ordered here on sites with like surroundings, over which a real sample may mix them at random. The resistivity is the ordered model's. Scattering by disorder is left out, and can far outweigh the phonons', so the disordered alloy's may be many times higher.", "The second relaxation and the linear response have no dispersion forces.", "The second relaxation has no spin–orbit coupling.", "It's in PBEsol since we don't run r²SCAN's linear response with spin–orbit coupling.", "The remaining notes are on the crystal's structure and ground state.", "r²SCAN+rVV10 puts Cu's and Ag's filled d levels too high, so such a compound's gap is typically 0.6 to 1.1 eV too narrow, and can close."], "caution": "Some of these results are doubtful; see the notes after them.", "values": {"resistivity_300K_microohm_cm": null}, "structure": {"cell": {"a": 6.182, "c": 12.149}, "sites": [["Ag", "2a", 0, 0, 0], ["Cu", "4d", 0, 0.5, 0.25], ["Sb", "2b", 0, 0, 0.5], ["Te", "8i", 0.2465, 0.2465, 0.1418]], "relaxed_in": "r²SCAN+rVV10", "starting_structure": "a calculated one from the Alexandria database"}, "ground_state": {"method": "r²SCAN+rVV10", "program": "dft", "energy_above_hull_meV_per_atom": 43, "magnetic_order": "none"}, "notes_on_the_results": {"notes": ["No value is given. It is a semimetal or a poor metal, with a plasma energy of 1.4 eV in PBEsol, whose few carriers depend too much on the functional and the mesh.", "The run's numbers follow all the same. They may be far off.", "The DFT code relaxed the crystal again in PBEsol, where its volume is 1.2% smaller. Linear response gave its harmonic phonons and their coupling to the electrons, with spin–orbit coupling, on a mesh that stands for a supercell 12 Å wide. The electrons' smearing of 0.4 eV, with which the phonons were calculated, can hide a weak charge-density wave. For the sums over the Fermi surface, the phonons and their coupling were interpolated onto a much denser mesh.", "By the Boltzmann equation, phonons give a perfect crystal 95.1 μΩ cm at 300 K, as the inverse of its mean conductivity. It is 92.6 in the plane of a and b, and 101 along c.", "Carriers, in PBEsol: a plasma energy of 1.44 eV, 0.18 states per eV per atom at the Fermi level, and a root mean square speed of 0.35 × 10⁶ m/s. The plasma energy is a root mean square over directions. It is 1.45 in the plane of a and b, and 1.43 along c.", "Scattering: λ = 0.17, and λ_tr = 0.17 with each collision counted by how much it turns the current. Half of λ_tr comes from phonons under 6.2 meV. The lifetime, by Drude's formula, is 24.8 fs.", "In μΩ cm, the resistivity is 1207 λ_tr over the square of the plasma energy in eV, times 0.99 for how fully 300 K excites the phonons, and times 0.98 for the rest: the current favours the states that scatter least, and the bands change within kT of the Fermi level. With only the temperature and the phonons' excitation changed, as in Ziman's formula, it rises by 0.343% per K at 300 K, and falls to 20.6 μΩ cm at 77 K, where that formula errs high. Half of the resistivity at 77 K comes from phonons under 5.6 meV.", "The mean free path, weighted by the current, is 9.93 nm. A square wire 8 nm wide along c, the best of three directions at right angles, would have 167 μΩ cm, if its walls scatter every electron diffusely. Wires in other directions may differ: in our two tests on cubic metals, they gave up to 7% more in NiAl, and about twice as much in ReO₃.", "By Drude's formula, the resistivity is scaled from the plasma energy on the Fermi surface's mesh to the converged one. The mean free path isn't scaled, and its change with the mesh isn't given. With an eighth of the points on the mesh for the Fermi surface, the resistivity comes out within 1%, and the wire's differs by under 1%. The full mesh's density of states is within 3% of the converged one. The phonons' own mesh wasn't refined. The phonons were calculated directly at none of the wavevectors that would double the primitive cell, so an instability there could be missed."], "on_the_method": {"known_error": "In our tests on 16 heavy metals it gave 0.6 to 1.3 times the measured resistivities, and typically 0.85 times. Those runs had passed the checks that this one failed."}}, "run_times": {"this_property": ["PBEsol single point, 2 runs (8 atoms): 4 s (36 k-points) and 18 s (392 k-points) on 4 vCPUs (Intel Xeon).", "PBEsol relaxation (8 atoms, 200 k-points, 5 steps): 22 s on 4 vCPUs (Intel Xeon).", "PBEsol+SOC DFPT electron–phonon coupling with its ground state, Boltzmann resistivity and Eliashberg equations (8 atoms, 243 k-points, 9-point q-mesh, 4,608-point fine k- and q-mesh): 2.1 h on 60 vCPUs (Intel Xeon).", "Together these used 127 vCPU-hours."]}}